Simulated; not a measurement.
{"formula": "TlAgSe2", "space_group": "P6_3/mcm", "property": "an insulator's band gap by Slater's half-occupation idea, a semilocal stand-in for GW", "method": {"name": "the DFT-1/2 method, starting from the crystal as relaxed in r²SCAN+rVV10", "program": "VASP 6.6.1; Quantum ESPRESSO 7.5 for the free atoms' tabulated potentials", "run_in": "PBEsol-1/2", "in_general": "Ferreira, Marques and Teles's method (2008) adds to PBEsol the change in an atom's potential on losing half an electron, cut off to give the widest gap. It is self-consistent, without spin–orbit coupling. Against Tran and Blaha's measured gaps (2017), ours average 0.3 eV too wide for 32 semiconductors (at worst 1.0), and too narrow for five wide-gap oxides (0.5), seven wide-gap halides (1.0), and copper(I) oxide and halides (0.9). Quantum ESPRESSO's atomic code gives that change in the potential, and VASP the levels. Our own scripts trim the change, add it to the PAW data, choose the shells and radii, and find the band edges.", "caveats": ["Its base functional and its rule for d shells were kept here partly because the alternatives overshot measured gaps further, and this crystal may have been among those compared."]}, "caution": "Some of these results are doubtful; see the notes after them.", "structure": {"cell": {"a": 10.158, "c": 7.409}, "sites": [["Tl", "2a", 0, 0, 0.25], ["Tl", "4c", "1/3", "2/3", 0.25], ["Ag", "6g", 0.2939, 0, 0.25], ["Se", "12i", 0.2034, 0.4068, 0]], "relaxed_in": "r²SCAN+rVV10", "starting_structure": "a measured one from the Crystallography Open Database"}, "values": {"band_gap_in_PBEsol-1/2_in_eV": 0, "excess_of_the_least_direct_gap_over_the_band_gap_in_PBEsol-1/2_in_eV": null}, "notes_on_the_results": {"notes": ["Band gap in PBEsol-1/2, by VASP, on the structure that r²SCAN+rVV10 gave: none, as the valence and conduction bands overlap, by at least 0.09 eV.", "In plain PBEsol, the valence top's projection on the atoms' orbitals is 68% Se p. Half an electron was taken from Se 4p.", "The radius was scanned on a coarser k-mesh, where plain PBEsol gives no gap, and its bands overlap by at least 0.11 eV. With Se 4p's potential cut off at any of 8 radii from 0.47 to 3.11 Å, there is no gap.", "With the correction, the projection is 61% Se p, 19% Tl s and 15% Ag d at the valence top, and 90% Se p at the conduction bottom. Both edges have much Se p in them. The correction lowers all of a shell's orbitals alike, so the method is unreliable for such a gap.", "Band gap in r²SCAN+rVV10 itself, by our DFT code in the ground state: none, as the valence and conduction bands overlap, by at least 0.09 eV."], "on_the_method": {"caveats": ["With the correction, the projection is 61% Se p, 19% Tl s and 15% Ag d at the valence top, and 90% Se p at the conduction bottom. Both edges have much Se p in them. The correction lowers all of a shell's orbitals alike, so the method is unreliable for such a gap.", "This structure dates from 1965 and is probably wrong: it has flat rings of six Se, and most of its Tl has no bond to Se."]}}, "run_times": {"this_calculation": ["VASP, PBEsol-1/2 ground state and band-edge search, with the coarser runs that choose the correction (24 atoms, 45 k-points): 38 min on 16 vCPUs (Intel Xeon)."]}}